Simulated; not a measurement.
{"film": "amorphous InGaZnO₄", "defect": "an oxygen vacancy", "method": "Plane-wave PAW DFT in VASP 6.6.1, with the potentials In_d, Ga_d_GW, Zn, O and H, at 450 eV, in a periodic amorphous cell of about 72 metal atoms, made self-consistent at the one k-point (¼, ¼, ¼). Each run begins with a rough one in PBEsol, which in a charged cell gives a BRMIX warning, as it starts from neutral atoms. Every run is a single point at a structure that r²SCAN relaxed in our DFT code, in a cell that a learned potential had quenched. A defect's structure is a minimum from a search about one site. It needn't be the lowest there, nor its charge the stable one. The cell has one defect for about 100 O, and a uniform background cancels any charge. Its O are matched to the perfect film's by the least movement, which also names any vacant site, and a distance from the defect is from the nearest of that site and its H. r²SCAN and LAK are meta-GGAs, and HSE06 is a screened hybrid. A shift is a core electron's binding energy, as XPS sees it, less its element's mean in the perfect cell. An initial-state shift has no hole, and is that of the depth of r²SCAN's 1s level, for the metals too. A shift with the hole comes from the cost in total energy of taking an electron from one atom's O 1s, In 3d, Ga 2p or Zn 2p shell and out of the cell, while the valence electrons relax, without spin, and the atoms and the other core electrons are held. That cost less the 1s level's depth is set against its mean over eight O, or two atoms of that metal, drawn at random from the perfect cell, and the difference is added to the initial-state shift. A defect's cell is aligned with the perfect one on the levels of the half of the atoms that lie furthest from the defect. The atoms described are any hydroxyl's O, the nearest metal to any H on metal and, where electrons are trapped, the nearby metal or pair of metals whose spheres gain most s electrons in r²SCAN. Beside an H, those must also match the metals that hold the electrons in our DFT code. If that leaves no O or no metal, the most changed one is added, which is that within 4 Å whose 1s level the defect moves most, up or down. In, Ga and Zn count as bonded to O within 2.65, 2.35 and 2.5 Å, and to H within 2.45, 2.2 and 2.25, and H to O within 1.3.", "film's_making": "The film is modelled by 8 cubic, periodic and stoichiometric cells of 168 atoms, with no surface and no hydrogen of their own. A learned potential cooled each from a melt, at 10 K/ps from 1,900 to 700 K, at no pressure. r²SCAN relaxed the cells to zero pressure, though a cube keeps a shear stress of about 1 GPa, and aged them: it put a vacancy (neutral, and +2) or a proton at each O, or a hydride beside each metal atom, relaxed, undid that and relaxed again, and kept any form that was over 0.04 eV lower with no O–O or metal–metal bond. A wider search can still find lower ones. A sputtered or ALD film isn't made so, and its structure may differ.", "known_errors": "An initial-state shift can have the wrong sign beside a defect: in our first 450 or so defects, r²SCAN's hole added 0.4 to 1.0 eV at a hydroxyl, and took 0.3 to 1.0 eV from a metal with trapped electrons, 0.2 ± 0.1 from a hydride's metal and 0.1 ± 0.2 from an O beside a vacancy. Beside a charged defect that was alone, with no free carriers, the shifts would be roughly 0.2 eV higher for each positive charge and lower for each negative one, which can be 100% of them, and that isn't added. The few drawn atoms leave the zero of the shifts with a hole unsure by about 0.04 eV, or 8% of a shift of 0.5 eV. In five defects' cells, a cutoff of 600 eV or four k-points moved r²SCAN's shifts by at most 0.01 eV, or 2% of their mean size. Between gases, such shifts were within about 5% of those of PySCF with all electrons, though each metal had only two or three gases. No larger cell was tried, and no second code has repeated a film.", "lab_check": "Against hydroxyls' measured O 1s shifts in eight crystalline hydroxides and oxyhydroxides, r²SCAN's were 14% (0.16 eV) off on average, mostly too small, which passes our bar of 25%. LAK's and HSE06's were 12% off. In amorphous InGaZnO₄, ZnGa₂O₄ and ZnAl₂O₄, seven separations of O 1s from a metal's line, less the same in that metal's own oxide, were 92% (0.23 eV) off in r²SCAN, which misses that bar, though the sources themselves scatter by 0.1 to 0.3 eV. The shifts of metal–metal bonds in GaSe and InSe had the right sign and were 33% too small, but are too few for a test. No shift at a vacancy or a hydride was checked.", "series": "XPS shifts: oxygen vacancies in amorphous InGaZnO₄", "cell": {"name": "cell 8, site 101", "atoms_with_no_defect": "In24 Ga24 Zn24 O96", "side_Å": 12.92, "film's_density_g/cm³": 5.84}, "charge": "+2", "metals_about_the_vacant_site_in_the_perfect_film": "InGaZn", "atoms_within_4_Å_of_the_defect_or_described_below,_by_their_numbers_in_this_cell,_xyz_in_Å": "the vacant site: 0.00 0.00 0.00; O 74: -0.03 -0.42 -1.50; In 11: -2.05 -0.33 -0.73; O 126: -1.58 -1.35 1.09; Ga 40: 1.07 -1.84 -1.16; Zn 59: 2.13 1.62 0.35; Zn 69: 0.12 -2.10 1.79; O 142: 2.42 0.81 -1.35; O 114: 1.36 -2.70 0.44; O 84: -2.55 1.70 -0.99; In 20: 1.04 0.79 -2.95; O 85: 0.93 2.91 1.08; O 164: -1.28 1.32 2.81; O 132: 0.81 -0.95 3.34; O 121: 0.07 2.58 -2.60; O 118: 0.03 -3.25 -1.93; O 115: 3.06 1.24 2.04; Zn 57: 0.00 2.73 2.76; O 150: -2.49 -1.77 -2.47; Ga 42: -0.78 -0.06 3.87", "about_this_form": ["The perfect film here is a lower form of the cell, to which the search for this defect led, though the drawn atoms are the first form's."], "atoms": [{"line": "O 1s of atom 150", "is": "the most changed O within 4 Å", "neighbours_(and_how_many_O_each_metal_has)": "Ga at 1.90 Å (4 O), In at 2.12 Å (5 O), In at 2.30 Å (5 O), In at 2.59 Å (6 O)", "from_the_defect_Å": 3.93, "in_the_perfect_film": "Ga at 1.83 Å (4 O), In at 2.07 Å (6 O), In at 2.13 Å (6 O)", "moved_from_there_Å": 0.7, "initial-state_shift_in_r²SCAN_eV": 0.71, "of_which_the_change_from_the_perfect_film_eV": 1.15, "shift_with_the_hole_eV": {"r²SCAN": 0.44, "LAK": 0.46, "HSE06": 0.47}}, {"line": "Zn 2p of atom 59", "is": "the most changed metal within 4 Å", "neighbours": "O at 1.91, 1.91, 1.97 and 2.39 Å; nearest metal Ga at 2.84 Å", "from_the_defect_Å": 2.69, "in_the_perfect_film": "O at 1.96, 1.98, 1.98 and 2.07 Å; nearest metal Ga at 3.22 Å", "moved_from_there_Å": 0.72, "initial-state_shift_in_r²SCAN_eV": 0.69, "of_which_the_change_from_the_perfect_film_eV": 0.78, "shift_with_the_hole_eV": {"r²SCAN": 0.73, "LAK": 0.74, "HSE06": 0.79}}], "other_atoms_within_4_Å": {"columns": "the atom (and its neighbours), its distance from the defect in Å, its initial-state shift in r²SCAN, and the change in that from the perfect film, in eV", "rows": ["O 74 (In2Ga) 1.56 0.38 0.80", "In 11 (5 O, was 6 O) 2.20 0.30 0.18", "O 126 (InGaZn, was InGa2Zn) 2.34 0.17 0.29", "Ga 40 (4 O) 2.43 0.25 0.46", "Zn 69 (4 O) 2.76 0.60 0.48", "O 142 (InGaZn) 2.89 0.32 0.52", "O 114 (In2GaZn) 3.06 0.28 0.22", "O 84 (InGaZn) 3.22 -0.19 0.05", "In 20 (5 O) 3.23 0.23 0.28", "O 85 (GaZn2) 3.25 0.06 0.15", "O 164 (GaZn2, was InGaZn2) 3.36 -0.36 -0.23", "O 132 (GaZn3) 3.56 0.96 0.71", "O 121 (InGaZn, was InGaZn2) 3.67 -0.11 -0.33", "O 118 (In2Ga2, was InGa2) 3.78 0.15 0.50", "O 115 (InZn3) 3.88 0.54 0.33", "Zn 57 (4 O, was 5 O) 3.88 0.05 0.16", "Ga 42 (4 O, was 5 O) 3.95 -0.17 -0.17"]}, "initial-state_shifts_in_r²SCAN_of_the_cell's_95_O": {"mean_change_from_the_perfect_film_of_the_12_within_4_Å_eV": 0.35, "greatest_eV": {"here": 1.23, "at_the_same_sites_in_the_perfect_film": 1.06}, "number_over_+0.8_eV": {"here": 3, "at_the_same_sites_in_the_perfect_film": 2}}, "rough_addition_to_the_shifts_beside_the_defect_if_it_were_alone,_with_no_background_or_free_carriers,_as_a_point_charge_in_the_film's_calculated_static_permittivity_eV": 0.4, "mean_seconds_for_one_hole_on_16_vCPUs,_with_the_last_two_starting_from_r²SCAN's_orbitals": {"the start in PBEsol": 292, "r²SCAN": 460, "LAK": 588, "HSE06": 3043}, "run_times": ["r²SCAN ground state, with core levels and field gradients, in VASP, 2 runs (167 to 168 atoms): 454 to 527 s each on 16 vCPUs (Intel Xeon).", "single points with a core hole in r²SCAN, then LAK, then HSE06, in VASP, 2 runs (167 atoms): 4,111 to 4,657 s each on 16 vCPUs (AMD EPYC).", "LAK ground state, with core levels and field gradients, in VASP (167 atoms): 795 s on 16 vCPUs (AMD EPYC).", "HSE06 ground state, with core levels and field gradients, in VASP (167 atoms): 3,046 s on 16 vCPUs (Intel Xeon)."]}